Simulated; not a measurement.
{"series": "V adatoms on metals' close-packed faces", "what_changes": "the substrate's metal", "about": "These values are gathered from the members' own records, and the series may have further members that aren't given here. A pair of members is compared in the methods that have both. The methods disagree on it if two put it in opposite orders, each by more than any stated margin, and it's otherwise too close to tell if one is within that margin. Signs are counted likewise. A percentage is null where the mean size is within the margin. Agreement between methods doesn't show that they're right.", "quantities": [{"quantity": "barrier for hopping, in the easiest direction, in eV", "methods_and_checks": ["Plane-wave PAW in the DFT code. Sites and paths were searched on a learned potential that was corrected to each member's first method, and were converged in every semilocal one, while any hybrid's values are single points. A barrier for hopping is the highest saddle on the lowest route that was found from the adatom's lowest site to a copy of it, less that site's energy. On flat faces, mostly of metals, r²SCAN+rVV10's barriers have a median error of 26% against 87 measurements, which misses our mark of 20%."], "members": [{"member": "Mg(0001)", "r²SCAN+rVV10": 0.043, "PBEsol": 0.044, "RPBE": 0.034}, {"member": "Al(111)", "r²SCAN+rVV10": 0.053, "PBEsol": 0.11, "RPBE": 0.082}, {"member": "Ti(0001)", "note": "Its own record lists a doubt.", "PBEsol": 0.062, "r²SCAN+rVV10": 0.031, "RPBE": 0.034}, {"member": "Co(0001)", "note": "Its own record lists a doubt.", "RPBE": 0.202, "r²SCAN+rVV10": 0.114}, {"member": "fcc Co(111)", "note": "Its own record lists a doubt.", "RPBE": 0.226, "r²SCAN+rVV10": 0.115}, {"member": "Ni(111)", "note": "Its own record lists a doubt.", "RPBE": 0.078, "r²SCAN+rVV10": 0.075}, {"member": "Cu(111)", "r²SCAN+rVV10": 0.037, "PBEsol": 0.02, "RPBE": 0.026}, {"member": "Zn(0001)", "r²SCAN+rVV10": 0.141, "PBEsol": 0.256, "RPBE": 0.378}, {"member": "Ru(0001)", "note": "Its own record lists a doubt.", "r²SCAN+rVV10": 0.472, "PBEsol": 0.476, "RPBE": 0.443}, {"member": "Rh(111)", "note": "Its own record lists a doubt.", "PBEsol": 0.405, "r²SCAN+rVV10": 0.364, "RPBE": 0.373}, {"member": "Pd(111)", "note": "Its own record lists a doubt.", "PBEsol": 0.202, "r²SCAN+rVV10": 0.123, "RPBE": 0.146}, {"member": "Ag(111)", "r²SCAN+rVV10": 0.038, "PBEsol": 0.036, "RPBE": 0.025}, {"member": "Hf(0001)", "note": "Its own record lists a doubt.", "PBEsol": 0.015, "r²SCAN+rVV10": 0.096, "RPBE": 0.034}, {"member": "Re(0001)", "note": "Its own record lists a doubt.", "r²SCAN+rVV10": 0.141, "PBEsol": 0.167, "RPBE": 0.122}, {"member": "Os(0001)", "r²SCAN+rVV10": 0.513, "PBEsol": 0.513, "RPBE": 0.481}, {"member": "Ir(111)", "r²SCAN+rVV10": 0.511, "PBEsol": 0.526, "RPBE": 0.491}, {"member": "Pt(111)", "note": "Its own record lists a doubt.", "r²SCAN+rVV10": 0.212, "PBEsol": 0.401, "RPBE": 0.377}, {"member": "Au(111)", "r²SCAN+rVV10": 0.031, "PBEsol": 0.048, "RPBE": 0.023}], "agreement": {"margin": 0.02, "RPBE against r²SCAN+rVV10": {"on_each_member's_sign": {"agree": 18, "disagree": 0}, "on_each_pair's_order": {"agree": 118, "disagree": 4, "too_close_to_tell": 31}, "mean_difference": 0.0258, "mean_absolute_difference_as_percent_of_the_mean_size": 28.0, "mean_absolute_difference_in_changes_between_members_as_percent_of_their_mean_size": 43.7}, "PBEsol against r²SCAN+rVV10": {"on_each_member's_sign": {"agree": 13, "disagree": 0, "too_close_to_tell": 2}, "on_each_pair's_order": {"agree": 81, "disagree": 5, "too_close_to_tell": 19}, "mean_difference": 0.0317, "mean_absolute_difference_as_percent_of_the_mean_size": 24.1, "mean_absolute_difference_in_changes_between_members_as_percent_of_their_mean_size": 33.5}}}, {"quantity": "adsorption energy, in eV", "methods_and_checks": ["Plane-wave PAW in the DFT code. Sites and paths were searched on a learned potential that was corrected to each member's first method, and were converged in every semilocal one, while any hybrid's values are single points. An adsorption energy is from the clean slab and the free atom, and is negative where the atom binds. Against 26 measured adsorption energies of metal atoms, nearly all on metals, r²SCAN+rVV10's median error is 26% (0.53 eV; always guessing the measured median gives 15%), and it binds too strongly in 21. That misses our mark of 10%."], "members": [{"member": "Mg(0001)", "r²SCAN+rVV10": -2.04, "PBEsol": -2.432, "RPBE": -1.962}, {"member": "Al(111)", "r²SCAN+rVV10": -2.748, "PBEsol": -3.315, "RPBE": -2.686}, {"member": "Ti(0001)", "note": "Its own record lists a doubt.", "PBEsol": -4.73, "r²SCAN+rVV10": -3.986, "RPBE": -3.86}, {"member": "Co(0001)", "note": "Its own record lists a doubt.", "RPBE": -3.916, "r²SCAN+rVV10": -4.148}, {"member": "fcc Co(111)", "note": "Its own record lists a doubt.", "RPBE": -4.042, "r²SCAN+rVV10": -4.31}, {"member": "Ni(111)", "note": "Its own record lists a doubt.", "RPBE": -3.605, "r²SCAN+rVV10": -3.801}, {"member": "Cu(111)", "r²SCAN+rVV10": -2.98, "PBEsol": -3.286, "RPBE": -2.513}, {"member": "Zn(0001)", "r²SCAN+rVV10": -2.035, "PBEsol": -2.628, "RPBE": -2.102}, {"member": "Ru(0001)", "note": "Its own record lists a doubt.", "r²SCAN+rVV10": -4.984, "PBEsol": -5.944, "RPBE": -4.835}, {"member": "Rh(111)", "note": "Its own record lists a doubt.", "PBEsol": -5.96, "r²SCAN+rVV10": -4.942, "RPBE": -4.816}, {"member": "Pd(111)", "note": "Its own record lists a doubt.", "PBEsol": -5.389, "r²SCAN+rVV10": -4.432, "RPBE": -4.203}, {"member": "Ag(111)", "r²SCAN+rVV10": -2.309, "PBEsol": -2.696, "RPBE": -1.901}, {"member": "Hf(0001)", "note": "Its own record lists a doubt.", "PBEsol": -4.365, "r²SCAN+rVV10": -3.945, "RPBE": -3.641}, {"member": "Re(0001)", "note": "Its own record lists a doubt.", "r²SCAN+rVV10": -4.448, "PBEsol": -5.228, "RPBE": -4.177}, {"member": "Os(0001)", "r²SCAN+rVV10": -5.119, "PBEsol": -6.014, "RPBE": -4.968}, {"member": "Ir(111)", "r²SCAN+rVV10": -5.192, "PBEsol": -6.076, "RPBE": -5.011}, {"member": "Pt(111)", "note": "Its own record lists a doubt.", "r²SCAN+rVV10": -5.102, "PBEsol": -5.937, "RPBE": -4.967}, {"member": "Au(111)", "r²SCAN+rVV10": -3.137, "PBEsol": -3.518, "RPBE": -2.692}], "agreement": {"margin": 0.02, "all methods": {"on_each_member's_sign": {"agree": 18, "disagree": 0}, "on_each_pair's_order": {"agree": 143, "disagree": 4, "too_close_to_tell": 6}}, "RPBE against r²SCAN+rVV10": {"on_each_member's_sign": {"agree": 18, "disagree": 0}, "on_each_pair's_order": {"agree": 145, "disagree": 3, "too_close_to_tell": 5}, "mean_difference": 0.209, "mean_absolute_difference_as_percent_of_the_mean_size": 5.6, "mean_absolute_difference_in_changes_between_members_as_percent_of_their_mean_size": 12.5}, "PBEsol against r²SCAN+rVV10": {"on_each_member's_sign": {"agree": 15, "disagree": 0}, "on_each_pair's_order": {"agree": 98, "disagree": 2, "too_close_to_tell": 5}, "mean_difference": -0.675, "mean_absolute_difference_as_percent_of_the_mean_size": 17.6, "mean_absolute_difference_in_changes_between_members_as_percent_of_their_mean_size": 21.3}}}, {"quantity": "barrier for exchange with a surface atom, in eV", "methods_and_checks": ["Plane-wave PAW in the DFT code. Sites and paths were searched on a learned potential that was corrected to each member's first method, and were converged in every semilocal one, while any hybrid's values are single points. In an exchange the adatom takes a surface atom's place, and that atom becomes the adatom. On flat faces, mostly of metals, r²SCAN+rVV10's barriers have a median error of 26% against 87 measurements, which misses our mark of 20%."], "members": [{"member": "Pt(111)", "note": "Its own record lists a doubt.", "RPBE": 0.972}, {"member": "Au(111)", "r²SCAN+rVV10": 0.519, "PBEsol": 0.6, "RPBE": 0.245}]}]}